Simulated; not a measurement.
{"subject": "Diffusion of one Zr adatom at an A step (with a square microfacet) of Hf(0001)", "series": ["Adatoms at an A step (with a square microfacet) of Hf(0001), in which the adatom changes", "Zr adatoms at an A step (with a square microfacet) of metals' close-packed faces, in which the substrate's metal changes"], "substrate": "The cell has Hf₁₀₈ and one adatom, in 9.48 × 22.45 Å at 90°, and is 25.9 Å high. It was cut from the hcp crystal (a = 3.160 Å in PBEsol, and r²SCAN+rVV10's c/a of 1.577), with close-packed rows along x, and its lowest 54 atoms are held. The slab is the vicinal (1 0 -1 8) face, whose straight steps have no kinks and lie only four or five rows apart. The clean slab was relaxed in each semilocal method, also from one random shake, which found nothing lower by over 0.02 eV. No other reconstruction was tried, whatever the real face does.", "method": {"PBEsol": "Plane-wave PAW in the DFT code, with a cutoff of 420 eV (the middle of a smooth one), 4 × 2 k-points shifted off Γ, Gaussian smearing of 0.15 eV extrapolated to zero, and a dipole correction. Spin is collinear, with a free moment. Each site and saddle is converged to 0.03 eV/Å on DFT's own forces, and each saddle's DFT curvature along its path is negative or nearly zero, unless a doubt says otherwise. Forces had an SCF tolerance of 1e-6 eV an atom, which is looser than the default. Each energy had the default, and the program's search for lower electronic states. In a magnetic slab that search keeps the order of the slab's moments.", "r²SCAN+rVV10": "Converged in the same way at its own lattice constant (+0.8%), with a cutoff of 450 eV. Its points began at PBEsol's, and it had no search of its own for other sites or paths.", "RPBE": "Converged in the same way at its own lattice constant (+2.3%), with a cutoff of 420 eV. PBEsol's points didn't give its barriers, so it had a search of its own, from those paths.", "search": "The learned potential PET-MAD-S v1.6.0 and then PET-OMAD-S v1.0.0, corrected to this case's 30 PBEsol points, proposed the structures. From 21 unlike places it found 3 sites and traced 3 paths between sites, and 2 exchanges with one surface atom, of which DFT followed the lowest if it came within about 0.6 eV of the hops. Every energy here is DFT's, but which sites a saddle joins, and the stability of each point in other directions, rest on that corrected potential.", "left_out": "The energies have no zero-point or thermal part, and no spin–orbit coupling. The cell is neutral, and the surface has no defects but those named."}, "known_errors": ["Against 5 measured barriers along steps, r²SCAN+rVV10's median error is 35% (0.27 eV), and against 10 measured Ehrlich–Schwoebel barriers it is 0.15 eV (120% of their mean size), with 0.68 eV the worst. PBEsol's are 39% and 136%, and RPBE's 30% and 98%. Always guessing the median measured value would err by 18% and 0.05 eV (44%), so both miss our marks. It was noticed afterwards that one measured descent probably counts from a trap at the step's brink. Counted so, r²SCAN+rVV10's median error falls to 0.10 eV (85%), which still misses. Real steps have kinks, at which descent can be easier. On flat faces, mostly of metals, r²SCAN+rVV10's barriers have a median error of 26% against 87 measurements, which misses our mark of 20%.", "Against 26 measured adsorption energies of metal atoms, nearly all on metals, r²SCAN+rVV10's median error is 26% (0.53 eV; always guessing the measured median gives 15%), and it binds too strongly in 21. That misses our mark of 10%.", "A harder search from other starts, begun on another potential, was made for 7 random cases of this sort (1 slower one had not ended, and may do worse). It changed none of 27 barriers by over 0.03 eV, and 1 more had a value in only one of the searches. Rearranged structures are only met by chance, and it met one over 0.1 eV below the usual search's lowest in none of those cases.", "In 4 random cases at steps, one more layer with a finer k-mesh and more vacuum changed barriers by a mean of 0.02 eV (4% of their mean size) and at most 0.05 eV, and adsorption energies by a mean of 0.01 eV (1% or less of their mean size) and at most 0.01 eV. It changed one case's Ehrlich–Schwoebel barriers by more, from +0.09 to -0.06 eV by a hop, and from -0.07 to -0.16 by exchange. Wider terraces weren't tried. "], "meanings": "An adsorption energy is from the clean slab and the free atom, and is negative where the atom binds. The terrace's hop runs along the step, between the first and second rows behind the edge's own. A barrier for descending counts from the lowest site at the brink, or from the terrace's if the brink has none. An Ehrlich–Schwoebel barrier is the descent's saddle less that of the terrace's hop. In an exchange the adatom takes the place of an atom of the edge, and pushes it out to the step's foot. Exchange on the terrace and along the foot isn't covered, though on some (100) faces it is the terrace's easier move.", "doubts": ["Some of these results are doubtful; see the notes after them."], "energies_eV": {"barrier for hopping along the step's foot": {"PBEsol": 0.612, "r²SCAN+rVV10": 0.581, "RPBE": 0.606}, "barrier for descending by a hop": {"PBEsol": 1.736, "r²SCAN+rVV10": 1.631, "RPBE": 1.561}, "barrier for descending by exchange": {"PBEsol": 0.562, "r²SCAN+rVV10": 0.682, "RPBE": 0.669}, "adsorption energy at the step's foot": {"PBEsol": -6.497, "r²SCAN+rVV10": -5.747, "RPBE": -5.392}}, "not_found": ["PBEsol has no barrier for hopping on the terrace, as its search found no stable site or no path for that.", "RPBE has no barrier for hopping on the terrace, as its search found no stable site or no path for that."], "agreement_between_methods": ["The barrier for hopping along the step's foot spans 0.031 eV among these 3 methods, or 5% of their mean size.", "The adsorption energy at the step's foot spans 1.105 eV among these 3 methods, or 19% of their mean size.", "Of descent by a hop and descent by exchange, descent by exchange is lower in PBEsol, r²SCAN+rVV10 and RPBE.", "They agree on the sign of each energy that more than one of them gives."], "rates_per_second": {"about": "At 25, 100, 250 and 400 °C, for crossing one copy of that saddle from the site that its barrier counts from, by transition-state theory with no tunnelling or recrossing. Every method takes PBEsol's prefactors, which treat the adatom alone, on a held slab, as a quantum harmonic oscillator. The prefactors haven't been checked against measurements, and an error of 0.1 eV in a barrier changes a rate 49-fold at 25 °C and 5.6-fold at 400 °C.", "hopping along the step's foot": {"prefactor": "3.2e12, 3.2e12, 3.2e12, 3.2e12 (from vibrations of 2.7, 3.1 and 4.8 THz at the site, and 2.7 and 4.6 THz across the saddle)", "PBEsol": "1.4e2, 1.7e4, 4.0e6, 8.3e7", "r²SCAN+rVV10": "4.8e2, 4.5e4, 8.0e6, 1.4e8", "RPBE": "1.8e2, 2.1e4, 4.6e6, 9.2e7", "fastest_over_slowest": "3.3, 2.6, 2, 1.7"}, "descending by a hop": {"prefactor": "3.2e12, 3.2e12, 3.2e12, 3.2e12 (assumed to be that for hopping along the step's foot, so these rates may be tenfold off or more)", "PBEsol": "1.4e-17, 1.1e-11, 6.0e-5, 3.2e-1", "r²SCAN+rVV10": "8.6e-16, 3.0e-10, 6.2e-4, 2.0e0", "RPBE": "1.3e-14, 2.6e-9, 2.9e-3, 6.5e0", "fastest_over_slowest": "9.1e2, 2.3e2, 49, 20"}, "descending by exchange": {"prefactor": "3.2e12, 3.2e12, 3.2e12, 3.2e12 (assumed to be that for hopping along the step's foot, so these rates may be tenfold off or more)", "PBEsol": "1.0e3, 8.2e4, 1.2e7, 2.0e8", "r²SCAN+rVV10": "9.5e0, 2.0e3, 8.6e5, 2.5e7", "RPBE": "1.6e1, 2.9e3, 1.1e6, 3.1e7", "fastest_over_slowest": "1.1e2, 42, 14, 7.9"}}, "sites_and_saddles_in_PBEsol": {"site at the brink": {"nearest_neighbours_A": "1 Hf at 2.63, 1 Hf at 2.89", "distance_beyond_the_edge's_row_A": -1.8, "height_over_the_edge's_row_A": 2.12, "most_displaced_atom_of_the_slab": "Hf, by 0.35 Å", "adatom's_Hirshfeld_moment_muB": 0.0, "change_in_the_work_function_eV": -0.22, "atoms_around_the_adatom_A": "Zr 0.00 0.00 0.00; Hf -0.63 -0.28 -2.54; Hf 0.90 2.19 -1.66; Hf 2.44 -0.32 -2.09; Hf -2.07 2.10 -1.56; Hf 0.93 -2.96 -2.69"}, "saddle of the descent by a hop": {"nearest_neighbours_A": "1 Hf at 2.48", "distance_beyond_the_edge's_row_A": 1.01, "height_over_the_edge's_row_A": 1.68, "most_displaced_atom_of_the_slab": "Hf, by 0.52 Å", "adatom's_Hirshfeld_moment_muB": 0.82, "cell's_moment_muB": 1.25, "change_in_the_work_function_eV": -0.21, "adatom's_rough_share_of_the_motion_along_the_path": 0.9, "atoms_around_the_adatom_A": "Zr 0.00 0.00 0.00; Hf -0.02 -0.77 -2.36; Hf 2.96 -0.53 -1.77; Hf -3.00 -0.53 -1.76; Hf -0.02 1.96 -3.56; Hf 1.65 -3.16 -2.33; Hf -1.69 -3.16 -2.33"}, "saddle of the descent by exchange": {"nearest_neighbours_A": "1 Hf at 2.68, 1 Hf at 2.86, 1 Hf at 2.88", "distance_beyond_the_edge's_row_A": -0.79, "height_over_the_edge's_row_A": 1.45, "most_displaced_atom_of_the_slab": "Hf, by 1.29 Å, with its neighbours 1 Hf at 2.62, 1 Zr at 2.68, 2 Hf at 3.04 Å", "adatom's_Hirshfeld_moment_muB": 0.0, "change_in_the_work_function_eV": -0.18, "adatom's_rough_share_of_the_motion_along_the_path": 0.49, "atoms_around_the_adatom_A": "Zr 0.00 0.00 0.00; Hf -0.39 2.32 -1.27; Hf -1.58 -1.50 -1.86; Hf 1.57 -1.57 -1.84; Hf 2.94 1.00 -1.05; Hf -3.12 0.99 -1.08; Hf 1.42 0.88 -3.52; Hf -1.62 0.88 -3.66"}, "site at the step's foot": {"nearest_neighbours_A": "2 Hf at 2.91, 1 Hf at 2.97, 2 Hf at 3.11", "distance_beyond_the_edge's_row_A": 2.84, "height_over_the_edge's_row_A": -0.08, "most_displaced_atom_of_the_slab": "Hf, by 0.15 Å", "adatom's_Hirshfeld_moment_muB": 0.0, "change_in_the_work_function_eV": -0.09, "atoms_around_the_adatom_A": "Zr 0.00 0.00 0.00; Hf -1.58 -0.33 -2.42; Hf 1.58 -0.33 -2.42; Hf 0.00 2.28 -1.90; Hf -1.55 -2.64 -0.55; Hf 1.56 -2.64 -0.55"}, "saddle along the step's foot": {"nearest_neighbours_A": "1 Hf at 2.71, 1 Hf at 3.06, 2 Hf at 3.09", "distance_beyond_the_edge's_row_A": 3.2, "height_over_the_edge's_row_A": -0.17, "most_displaced_atom_of_the_slab": "Hf, by 0.19 Å", "adatom's_Hirshfeld_moment_muB": 0.0, "change_in_the_work_function_eV": -0.09, "adatom's_rough_share_of_the_motion_along_the_path": 0.89, "atoms_around_the_adatom_A": "Zr 0.00 0.00 0.00; Hf 0.00 -0.78 -2.60; Hf 0.00 -2.99 -0.65; Hf -1.52 1.95 -1.85; Hf 1.52 1.95 -1.85; Hf 3.05 -0.71 -2.29; Hf -3.06 -0.71 -2.29"}}, "clean_surface": {"work_function_eV": {"PBEsol": 4.02, "r²SCAN+rVV10": 4.0, "RPBE": 3.8}, "largest_Hirshfeld_moment_of_an_atom_muB": {"PBEsol": 0.0, "r²SCAN+rVV10": 0.83, "RPBE": 0.3}}, "free_atom": {"moment_muB": {"PBEsol": 4.0, "r²SCAN+rVV10": 4.0, "RPBE": 2.0}, "note": "Each is that method's lowest state, while the real atom has 2 unpaired electrons (by ASE's table)."}, "notes_on_the_results": {"doubts": ["For the clean slab, the program warned in r²SCAN+rVV10 that a lower magnetic order may exist.", "The clean slab is magnetic in r²SCAN+rVV10 (up to 0.83 μB on an atom) and RPBE (up to 0.30 μB on an atom), but not in PBEsol. That magnetism may be an error of the functional, which its values then carry."]}, "run_times": ["r²SCAN+rVV10 relaxation of a bulk metal in the DFT code (2 atoms): 16 s on 8 vCPUs (AMD EPYC).", "r²SCAN+rVV10 relaxation of a clean slab (108 atoms): 585 s on one H100.", "PBEsol relaxation of a bulk metal in the DFT code (2 atoms): 10 s on 8 vCPUs (AMD EPYC).", "PBEsol relaxation of a clean slab, 2 runs (108 atoms): 28 to 57 s each on one H100.", "search for sites and paths on the learned potential PET-MAD-S v1.6.0 (109 atoms): 463 s on 8 vCPUs (AMD EPYC).", "PBEsol single points that steer the search in the DFT code, 7 runs (109 atoms): 22 to 58 s each on one H100.", "search for sites and paths on the learned potential PET-OMAD-S v1.0.0, corrected to the DFT points so far, 8 runs (109 atoms): 130 to 577 s each on 8 vCPUs (AMD EPYC, Intel Xeon).", "PBEsol points that settle a minimum, and its search for lower states, in the DFT code, 2 runs (109 atoms): 86 to 92 s each on one H100.", "PBEsol points that settle a saddle, and its search for lower states, in the DFT code, 4 runs (109 atoms): 83 to 169 s each on one H100.", "PBEsol single point of a clean slab, with the search for lower states, in the DFT code (108 atoms): 55 s on one H100.", "PBEsol states of a free atom in the DFT code (1 atoms): 100 s on 8 vCPUs (AMD EPYC).", "PBEsol single points for the adatom's vibrations in the DFT code, 4 runs (109 atoms): 50 to 90 s each on one H100.", "r²SCAN+rVV10 single point of a clean slab, with the search for lower states, in the DFT code (108 atoms): 135 s on one H100.", "r²SCAN+rVV10 states of a free atom in the DFT code (1 atoms): 291 s on 8 vCPUs (AMD EPYC).", "r²SCAN+rVV10 points that settle a minimum, and its search for lower states, in the DFT code, 2 runs (109 atoms): 207 to 285 s each on one H100.", "r²SCAN+rVV10 points that settle a saddle, and its search for lower states, in the DFT code, 3 runs (109 atoms): 244 to 274 s each on one H100.", "RPBE relaxation of a bulk metal in the DFT code (2 atoms): 22 s on 8 vCPUs (AMD EPYC).", "RPBE relaxation of a clean slab, 2 runs (108 atoms): 113 to 248 s each on one H100.", "RPBE single point of a clean slab, with the search for lower states, in the DFT code (108 atoms): 318 s on one H100.", "RPBE states of a free atom in the DFT code (1 atoms): 22 s on 8 vCPUs (AMD EPYC).", "RPBE points that settle a minimum, and its search for lower states, in the DFT code, 2 runs (109 atoms): 272 to 365 s each on one H100.", "RPBE points that settle a saddle, and its search for lower states, in the DFT code, 5 runs (109 atoms): 201 to 286 s each on one H100.", "RPBE single points that steer the search in the DFT code (109 atoms): 218 s on one H100."]}